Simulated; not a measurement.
{"material": "CuPd(110) on Mo₂C(110) (ζ-Fe₂N structure)", "family": "metal films on conducting carbides and nitrides", "design": {"metal": "CuPd(110)", "substrate": "Mo2C(110)"}, "interface": "CuPd(110) on Mo₂C(110) (ζ-Fe₂N structure)", "metal_structure": "caesium chloride", "model": "A clean film on a clean face, at 0 K. It is strained to a common cell with at least six of its atoms to a layer, and never to a smaller one or a multiple of that, even where the two lattices match, so it usually meets the face at many different sites. The work of adhesion is the work to part them, or twice the metal's surface energy if that is less. The contact angle follows from it by the Young–Dupré equation.", "method": "r²SCAN+rVV10 with PAW at 450 eV, in the DFT code. The learned potential PET-MAD searched for the face's reconstruction and the film's placing, and DFT relaxed the lowest that it found, with the ceramic's lower half held and the film's outer layers rigid. There is no dipole correction. Each material's crystal and surface energy, and an insulator's band edges, were calculated once beforehand, and aren't among this design's timed runs.", "check_against_measurements": {"summary": "The work of adhesion was compared with published wetting, mostly read at second hand (Samsonov 1980, Xiao 1996, Nicholas 1998, Frage 2002, and others). Nearly all is of liquid drops, whose works were divided by 0.78, the median ratio of the liquids' measured tensions to the calculated surface energies. Only six pairs on these crystals were scored, too few for a verdict. Changes between Ag, Cu, Co and Ni on TiN were 0.89 J/m² off, against 1.68 for predicting none. The one change of substrate was 2.7 J/m² off, against a single doubtful angle for Co on ZrN, so the least change is supported only for a change of metal. On TiN and TiC, Ag, Cu, Co and Sn came out 0.5 to 1.2 J/m² too high. Pairs that reacted in the laboratory or were disputed were left out, though some are allowed here, such as Co on TiC. The angle was not scored, and the height is unchecked. Those six are all on the rock salt structure. Two that were found later, Cu on Mo₂C and Ag on Ti₂SnC, were missed by 0.1 and 0.2 J/m². The second was calculated to wet fully, so its value is just twice silver's surface energy. The other structures are unchecked, as are films of Sb, Bi and compounds.", "properties": {"work of adhesion": {"bar": "missed, with an error in a change of 1.30 J/m² where at most 0.45 was allowed, on 4 independent changes where 8 were needed", "least_change_taken_as_resolved": "1.5 J/m²"}}}, "known_limit": "The work to part is the strained film's, while the metal's surface energy is the unstrained one. The contact angle, the cap on the work of adhesion and any interface energy therefore mix the two, and may be biased where the strain changes the film's area by over 5%, as it does in this cell. The size of that bias wasn't calculated.", "warnings": ["The film is perfectly ordered, and none of its elements is let gather at a face. Its contact angle is only formal."], "work_of_adhesion_J_per_m2": 3.75, "work_to_part_J_per_m2": 3.75, "work_to_part_before_sides_relax_J_per_m2": 4.38, "work_to_part_by_PET_MAD_J_per_m2": 3.1, "given_back_as_sides_relax_J_per_m2": {"film": 0.53, "ceramic": 0.11}, "contact_angle_degrees": 23, "metal_surface_energy_J_per_m2": 1.95, "ceramic_surface_energy_mean_of_both_faces_J_per_m2": 3.33, "first_layer_above_highest_ceramic_atom_angstrom": 1.71, "first_layer_to_nearest_ceramic_atom": {"Cu–Mo": {"least_angstrom": 2.34, "mean_angstrom": 2.48, "film_atoms": 3, "film_atoms_near_the_least": 3, "near_means_within_angstrom": 0.35}, "Cu–C": {"least_angstrom": 3.09, "mean_angstrom": 3.26, "film_atoms": 3, "film_atoms_near_the_least": 3, "near_means_within_angstrom": 0.35}, "Pd–Mo": {"least_angstrom": 2.54, "mean_angstrom": 2.77, "film_atoms": 3, "film_atoms_near_the_least": 2, "near_means_within_angstrom": 0.35}, "Pd–C": {"least_angstrom": 2.18, "mean_angstrom": 2.7, "film_atoms": 3, "film_atoms_near_the_least": 2, "near_means_within_angstrom": 0.35}}, "in_the_top_angstrom_of_a_cell_of_the_bare_face": "4 Mo and 2 C", "area_angstrom2": 39.8, "film_principal_strains": [0.055, 0.0117], "angle_as_laid_between_film_shortest_in_plane_bond_and_face_shortest_repeat_degrees": 0.0, "k_mesh": [5, 3, 1], "crystals": ["Mo₂C is indexed in Pbcn, with a = 4.718 Å, b = 6.040 Å, c = 5.197 Å, as DFT relaxed it. It started from the Materials Project's entry mp-1552, which PET-MAD relaxed first.", "CuPd is indexed in Pm-3m, with a = 2.966 Å, as DFT relaxed it. It started from the Crystallography Open Database's entry 9008813, which PET-MAD relaxed first."], "structure_relaxed_by_PET_MAD": {"cell_angstrom": [[0.0, 5.197, 0.0], [-7.664, 0.0, 0.0], [0.0, 0.0, 28.95]], "elements": ["Mo", "Mo", "Mo", "Mo", "C", "C", "C", "C", "Mo", "Mo", "Mo", "Mo", "Mo", "Mo", "Mo", "Mo", "C", "C", "C", "C", "Mo", "Mo", "Mo", "Mo", "Mo", "Mo", "Mo", "Mo", "C", "C", "C", "C", "Mo", "Mo", "Mo", "Mo", "Pd", "Pd", "Pd", "Cu", "Cu", "Cu", "Pd", "Pd", "Pd", "Cu", "Cu", "Cu", "Pd", "Pd", "Pd", "Cu", "Cu", "Cu", "Pd", "Pd", "Pd", "Cu", "Cu", "Cu"], "positions_angstrom": [[-3.366, 2.209, 5.5], [-7.199, 0.388, 5.5], [-0.824, 3.112, 6.356], [-4.656, 4.683, 6.356], [-2.696, 4.009, 5.951], [-6.528, 3.788, 5.952], [-0.053, 1.306, 7.166], [-3.885, 1.293, 7.166], [-1.97, 0.374, 7.127], [-5.802, 2.224, 7.127], [-6.932, 4.766, 8.102], [-3.101, 3.03, 8.102], [-0.57, 2.206, 8.992], [-4.404, 0.393, 8.992], [-5.556, 3.013, 9.909], [-1.724, 4.783, 9.909], [-7.485, 3.898, 9.95], [-3.652, 3.898, 9.95], [-4.821, 1.302, 10.855], [-0.987, 1.301, 10.857], [-6.742, 0.405, 10.904], [-2.91, 2.195, 10.908], [-4.057, 4.814, 11.808], [-0.242, 2.994, 11.816], [-5.313, 2.159, 12.726], [-1.489, 0.436, 12.715], [-6.458, 4.823, 13.663], [-2.634, 2.992, 13.683], [-4.538, 3.929, 13.637], [-0.71, 3.884, 13.652], [-1.918, 1.436, 14.815], [-5.745, 1.14, 14.866], [-7.594, 2.113, 14.545], [-3.773, 0.498, 14.52], [-1.153, 4.864, 15.383], [-5.058, 2.952, 15.345], [-5.36, 5.481, 16.911], [-10.271, 7.054, 16.87], [-7.524, 3.598, 17.177], [-7.739, 6.291, 17.27], [-5.058, 8.023, 17.707], [-10.673, 4.415, 17.116], [-6.406, 6.92, 19.378], [-3.611, 3.553, 19.423], [-8.915, 5.143, 19.196], [-6.256, 4.382, 19.28], [-3.802, 6.144, 19.128], [-8.906, 7.739, 19.172], [-4.988, 5.184, 21.352], [-10.097, 6.916, 21.352], [-7.543, 3.452, 21.352], [-7.542, 6.05, 21.352], [-4.988, 7.783, 21.352], [-10.097, 4.318, 21.352], [-6.265, 6.916, 23.45], [-3.71, 3.452, 23.45], [-8.82, 5.184, 23.45], [-6.265, 4.318, 23.45], [-3.71, 6.05, 23.45], [-8.82, 7.783, 23.45]]}, "structure_relaxed_by_DFT": {"cell_angstrom": [[0.0, 5.197, 0.0], [-7.664, 0.0, 0.0], [0.0, 0.0, 28.95]], "elements": ["Mo", "Mo", "Mo", "Mo", "C", "C", "C", "C", "Mo", "Mo", "Mo", "Mo", "Mo", "Mo", "Mo", "Mo", "C", "C", "C", "C", "Mo", "Mo", "Mo", "Mo", "Mo", "Mo", "Mo", "Mo", "C", "C", "C", "C", "Mo", "Mo", "Mo", "Mo", "Pd", "Pd", "Pd", "Cu", "Cu", "Cu", "Pd", "Pd", "Pd", "Cu", "Cu", "Cu", "Pd", "Pd", "Pd", "Cu", "Cu", "Cu", "Pd", "Pd", "Pd", "Cu", "Cu", "Cu"], "positions_angstrom": [[-3.366, 2.209, 5.5], [-7.199, 0.388, 5.5], [-0.824, 3.112, 6.356], [-4.656, 4.683, 6.356], [-2.696, 4.009, 5.951], [-6.528, 3.788, 5.952], [-0.053, 1.306, 7.166], [-3.885, 1.293, 7.166], [-1.97, 0.374, 7.127], [-5.802, 2.224, 7.127], [-6.932, 4.766, 8.102], [-3.101, 3.03, 8.102], [-0.57, 2.206, 8.992], [-4.404, 0.393, 8.992], [-5.556, 3.013, 9.909], [-1.724, 4.783, 9.909], [-7.485, 3.898, 9.95], [-3.652, 3.898, 9.95], [-4.807, 1.298, 10.866], [-0.977, 1.307, 10.869], [-6.742, 0.421, 10.872], [-2.908, 2.182, 10.88], [-4.072, 4.795, 11.8], [-0.236, 3.006, 11.816], [-5.37, 2.192, 12.701], [-1.521, 0.4, 12.696], [-6.508, 4.841, 13.662], [-2.684, 2.971, 13.671], [-4.594, 3.934, 13.616], [-0.75, 3.873, 13.655], [-1.957, 1.352, 14.741], [-5.766, 1.241, 14.763], [-7.669, 2.098, 14.551], [-3.828, 0.476, 14.523], [-1.201, 4.797, 15.396], [-5.063, 3.008, 15.351], [-5.393, 5.496, 16.85], [-10.234, 7.192, 16.731], [-7.432, 3.56, 17.09], [-7.762, 6.278, 17.194], [-4.982, 7.995, 17.676], [-10.738, 4.524, 17.084], [-6.386, 6.877, 19.259], [-3.532, 3.526, 19.335], [-8.886, 5.126, 19.094], [-6.223, 4.345, 19.202], [-3.764, 6.132, 19.032], [-8.845, 7.728, 19.076], [-4.965, 5.186, 21.234], [-10.074, 6.919, 21.234], [-7.52, 3.454, 21.234], [-7.519, 6.052, 21.234], [-4.965, 7.785, 21.234], [-10.074, 4.32, 21.234], [-6.242, 6.919, 23.331], [-3.687, 3.454, 23.331], [-8.797, 5.186, 23.331], [-6.242, 4.32, 23.331], [-3.687, 6.052, 23.331], [-8.797, 7.785, 23.331]]}, "run_times": ["search of a film's placings with PET-MAD (60 atoms): 63 s on 16 vCPUs (AMD EPYC).", "r²SCAN+rVV10 relaxation of a slab, 5 runs (24 to 60 atoms): 40 to 147 s each on 16 vCPUs (AMD EPYC, Intel Xeon)."]}